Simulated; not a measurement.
{"formula": "Ba2SnO4", "space_group": "I4/mmm", "property": "surface energy and band edges", "of": {"face": "(0 0 1)", "termination": "O, with Ba at 0.12 Å beneath it as cut"}, "method": {"name": "r²SCAN on a slab, with HSE06 for the band edges that are marked so", "program": "dft", "known_error": "In our tests on ten faces, ionisation energies were on average 0.4 eV off in HSE06 and 0.8 in r²SCAN, and up to 1.1 and 1.7 too low (MgO), and seven faces' affinities 0.3 and 0.4 eV off on average, and up to 0.9 and 1.2; the surface energy is untested."}, "notes": ["The band edges are the crystal's own, and leave out the face's states in the gap.", "The cut breaks 11.6 Ba–O (2.64 Å) bonds per nm², for the two new faces together.", "The slab is bare and stoichiometric. A learned potential (PET-OMat) chose its cut and starting positions, from which r²SCAN relaxed it, with its middle held. A reconstruction may have been missed.", "The values leave out spin–orbit coupling.", "The remaining notes are on the crystal's structure and ground state.", "The gap in r²SCAN is typically 20 to 30% too narrow, by our tests."], "structure": {"cell": {"a": 4.159, "c": 13.311}, "sites": [["Ba", "4e", 0, 0, 0.3538], ["Sn", "2a", 0, 0, 0], ["O", "4c", 0, 0.5, 0], ["O", "4e", 0, 0, 0.1552]], "relaxed_in": "r²SCAN", "starting_structure": "a measured one from the Crystallography Open Database", "slab": {"atoms": 21, "thickness_A": 20.0, "surface_cell": {"a": 4.16, "b": 4.16, "gamma": 90.0}}}, "values": {"surface_energy_J_per_m2": 0.55, "ionisation_energy_eV": 4.03, "electron_affinity_eV": 0.58, "ionisation_energy_hse06_eV": 4.73, "electron_affinity_hse06_eV": 0.35, "gap_at_face_eV": 3.1, "filled_surface_states_above_valence_top_eV": 0.16, "empty_surface_states_below_conduction_bottom_eV": 0.19, "tensile_surface_stress_averaged_over_directions_N_per_m": 1.4, "outer_atoms_move_out_from_slab_middle_A": {"O": -0.02}}, "ground_state": {"method": "r²SCAN", "program": "dft", "energy_above_hull_meV_per_atom": 0, "magnetic_order": "none"}, "run_times": {"this_property": ["The learned potential PET-OMat, first guess at the structure, which DFT may not use (7 atoms): 11 s on 4 vCPUs (Intel Xeon).", "The learned potential PET-OMat, screening and relaxations of candidate slabs, 3 runs (at most 128 atoms): from 34 s (1 face) to 4.4 min (13 faces) on 16 vCPUs (AMD EPYC), summing to 5.8 min.", "r²SCAN relaxation in a fixed cell, 2 runs (16 k-points, cell with vacuum): 19 s (21 atoms, 2 steps) and 25 s (14 atoms, 3 steps) on 4 vCPUs.", "r²SCAN relaxation in a fixed cell, 4 runs (cell with vacuum): from 95 s (28 atoms, 9 k-points, 5 steps) to 5.4 min (56 atoms, 8 k-points, 7 steps) on 16 vCPUs, summing to 11 min.", "r²SCAN single point, 10 runs: from 4 s (7 atoms, 100 k-points) to 48 s (28 atoms, 16 k-points, cell with vacuum) on 4 vCPUs, summing to 3.6 min.", "r²SCAN single point, 2 runs (cell with vacuum): 45 s (42 atoms, 16 k-points) and 48 s (56 atoms, 10 k-points) on 16 vCPUs (AMD EPYC).", "r²SCAN single point with band energies, 3 runs (cell with vacuum): from 12 s (21 atoms, 25 k-points, bands at 23 k-points) to 2.4 min (42 atoms, 16 k-points, bands at 26 k-points) on 16 vCPUs, summing to 4.3 min.", "r²SCAN single point with band energies (7 atoms, 75 k-points, bands at 1 k-point): 2 s on 4 vCPUs (AMD EPYC).", "HSE06 single point with band energies (7 atoms, 75 k-points, bands at 4 k-points): 52 s on 16 vCPUs (Intel Xeon).", "HSE06 single point, 3 runs (cell with vacuum): from 32 s (14 atoms, 9 k-points) to 4.8 min (28 atoms, 9 k-points) on 16 vCPUs, summing to 8.0 min.", "Together these used 8.8 vCPU-hours.", "These runs were for 3 cuts of its faces together."]}}